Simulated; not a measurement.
{"formula": "CsLiSeCl6", "space_group": "P312", "property": "band gap", "method": {"name": "HSE06, without phonons or spin–orbit coupling, but for the values that name the coupling", "program": "dft", "known_error": "In our tests on 150 semiconductors to which it gave 1 to 4 eV, HSE06 missed the measured gap by 0.3 eV on average, and was up to about 1 eV too narrow in ionic ones."}, "notes": ["HSE06's band edges were sought on its k-mesh, at points where the ground state's bands lie at or near their edges, and where its own levels pointed to a narrower gap. So a place that symmetry doesn't fix is usually taken from those bands, and is only rough.", "The change that spin–orbit coupling makes to the gap is from HSE06 made self-consistent with it.", "In our tests on 16 gaps under 4 eV, HSE06 with the coupling was 0.2 eV narrower than measured on average, and it can be 1 eV narrower in an ionic crystal.", "Coordinates of k are in the reciprocal axes of the conventional cell."], "values": {"band_gap_eV": 3.9, "gap_type": "indirect", "valence_top_at": "near k = (0.25, 0, 0.5)", "conduction_bottom_at": "near k = (0.33, 0.33, 0.33)", "least_direct_gap_eV": 3.98, "least_direct_gap_at": "near k = (0.22, 0.22, 0.47)", "band_gap_with_spin_orbit_eV": 3.75, "valence_top_with_spin_orbit_at": "near k = (0.15, 0.12, 0.5)", "least_direct_gap_with_spin_orbit_eV": 3.82}, "structure": {"cell": {"a": 6.387, "c": 7.794}, "sites": [["Cs", "1a", 0, 0, 0], ["Li", "1d", "1/3", "2/3", 0.5], ["Se", "1f", "2/3", "1/3", 0.5], ["Cl", "6l", 0.3703, 0.0132, 0.6791]], "relaxed_in": "r²SCAN+rVV10", "starting_structure": "a calculated one from the Alexandria database"}, "ground_state": {"method": "r²SCAN+rVV10", "program": "dft", "energy_above_hull_meV_per_atom": 76, "band_gap_eV": 3.29, "magnetic_order": "none"}, "run_times": {"this_property": ["HSE06 single point with band energies (9 atoms, 3×3×3 k-mesh, bands at 5 k-points): 22 s on 16 vCPUs (Intel Xeon).", "r²SCAN+SOC single point with band energies (9 atoms, 3×3×3 k-mesh, with a search for the band edges over many further k-points): 8 s on 16 vCPUs (Intel Xeon).", "HSE06+SOC single point with band energies (9 atoms, 3×3×3 k-mesh, bands at 3 k-points): 3.3 min on 16 vCPUs (Intel Xeon).", "r²SCAN single point, 2 runs (9 atoms): 8 s (48 k-points) and 13 s (180 k-points) on 4 vCPUs (Intel Xeon).", "r²SCAN single point with band energies, 2 runs (9 atoms, 48 k-points): 14 s (bands at 26 k-points) and 15 s (bands at 35 k-points) on 4 vCPUs (Intel Xeon).", "Together these used 64 vCPU-minutes."]}}